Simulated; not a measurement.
{"material": "amorphous B₀.₉Hf₀.₁O₁.₅₅ on Si", "family": "amorphous insulators on silicon, germanium and other cubic channels", "design": {"channel": "Si", "host": "B", "guest": "Hf", "share": 0.1, "nitrogen": 0}, "what": "one cell of amorphous B₀.₉Hf₀.₁O₁.₅₅", "formula": "Hf5B44O76", "method": "Quenched from the melt with the learned potential PET-MAD, which also gave the vibrations, and relaxed with its cell in r²SCAN (our DFT code). The gap with vibrations is from one snapshot, so its difference from the gap at rest is noisy. A gap is at Γ. It passes over one filled level for every 20 anions, and up to as many empty ones that are spread over fewer than ten atoms. The optical permittivity is from r²SCAN in VASP.", "check_against_measurements": {"summary": "This method failed its check, against internal photoemission from one group on 12 channels and photoemission from seven groups on silicon. Between channels, a change in the insulator's conduction edge over the channel's valence edge was 0.68 eV off (root mean square), where 0.5 was allowed and predicting no change gives 0.70. A change of insulator was 0.69 eV off for electrons, against 0.64, and 0.87 for holes, against 0.92. Without silica, both were about twice as far off as predicting no change. Against internal photoemission, the conduction edges of insulators other than silica lay 0.5 eV too low on silicon, on average, and 0.5 eV too high on germanium. Barriers for holes were 0.7 eV too high on average, and Al₂O₃'s and HfO₂'s on silicon 0.9 to 2.3 eV too high. Nine of the alloy channels weren't compared, SiGe among them. The channel's gap, which the barrier for electrons subtracts, is unchecked, as are the density, the permittivity and the bonds.", "properties": {}}, "caveats": ["By our own rule, a cell is partly crystallised if its cations' strongest Bragg peak is over half a perfect crystal's. Glassy ones have 0.15 to 0.4 of it, and some lie between.", "The hybrid's gaps of these glasses can miss those of real films by about 2 eV either way. Silica's is 9.9 eV against a measured 8.9 (Afanas'ev and Stesmans, 2000)."], "quench_ps": 14.1, "partly_crystallised": false, "density_g_cm3": 2.463, "optical_permittivity_zz": 2.126, "gap_ev": {"r2scan": 6.235, "hse06": 7.356, "dielectric_dependent_pbe0": 10.305, "dielectric_dependent_pbe0_with_vibrations": 9.667}, "cations": {"B": {"anions_around": 3.0, "median_bond_angstrom": 1.365}, "Hf": {"anions_around": 6.0, "median_bond_angstrom": 2.004}}, "largest_force_left_ev_angstrom": 0.11, "structure_from_learned_potential": {"lattice_angstrom": [[12.118, 0.0, 0.0], [0.0, 12.118, 0.0], [0.0, 0.0, 12.118]], "sites_fractional": [["B", 0.9416, 0.7616, 0.8547], ["O", 0.8032, 0.7667, 0.6429], ["O", 0.9977, 0.0185, 0.0014], ["O", 0.7105, 0.7222, 0.3182], ["B", 0.7552, 0.094, 0.6741], ["B", 0.682, 0.5502, 0.6906], ["O", 0.7097, 0.9921, 0.6569], ["B", 0.6343, 0.9456, 0.5897], ["B", 0.0516, 0.3751, 0.9318], ["B", 0.8798, 0.4968, 0.617], ["B", 0.1579, 0.8751, 0.2732], ["O", 0.2642, 0.4227, 0.4376], ["O", 0.6229, 0.8334, 0.5882], ["O", 0.2227, 0.3832, 0.7863], ["O", 0.7313, 0.1527, 0.7653], ["B", 0.5695, 0.8035, 0.9257], ["B", 0.6113, 0.7076, 0.2675], ["O", 0.4104, 0.6074, 0.5972], ["B", 0.8054, 0.6857, 0.9849], ["B", 0.1651, 0.7739, 0.5824], ["O", 0.3955, 0.75, 0.7746], ["B", 0.6941, 0.7554, 0.6284], ["O", 0.5572, 0.2132, 0.8232], ["O", 0.1307, 0.7998, 0.199], ["O", 0.7176, 0.2233, 0.9401], ["O", 0.0385, 0.5921, 0.1284], ["O", 0.9414, 0.082, 0.2894], ["Hf", 0.9801, 0.7346, 0.1708], ["O", 0.5677, 0.6907, 0.8999], ["O", 0.3193, 0.2939, 0.2992], ["O", 0.5046, 0.877, 0.8745], ["O", 0.3684, 0.6442, 0.0212], ["O", 0.189, 0.5654, 0.0043], ["B", 0.0937, 0.53, 0.055], ["O", 0.4967, 0.2855, 0.9957], ["O", 0.0571, 0.4256, 0.0319], ["O", 0.9509, 0.5739, 0.6569], ["O", 0.2262, 0.7558, 0.9604], ["O", 0.0833, 0.6977, 0.5986], ["B", 0.9833, 0.9874, 0.2531], ["B", 0.4088, 0.8501, 0.8165], ["O", 0.3897, 0.3053, 0.8322], ["O", 0.2492, 0.0485, 0.4214], ["B", 0.4645, 0.0206, 0.4873], ["B", 0.8094, 0.6671, 0.3316], ["B", 0.6799, 0.3378, 0.2102], ["Hf", 0.0634, 0.1368, 0.3887], ["B", 0.9157, 0.9907, 0.0688], ["B", 0.1361, 0.8027, 0.9131], ["B", 0.0395, 0.9397, 0.5595], ["O", 0.4114, 0.1211, 0.5041], ["O", 0.3815, 0.4689, 0.1112], ["O", 0.8128, 0.5578, 0.3578], ["O", 0.25, 0.2324, 0.4732], ["O", 0.7291, 0.3007, 0.1154], ["O", 0.8483, 0.7346, 0.0743], ["B", 0.3053, 0.9518, 0.392], ["O", 0.1379, 0.8829, 0.5702], ["O", 0.8454, 0.7081, 0.8808], ["B", 0.2357, 0.9707, 0.8311], ["B", 0.6114, 0.6142, 0.9782], ["O", 0.9533, 0.8181, 0.7588], ["O", 0.1472, 0.9002, 0.8581], ["O", 0.6292, 0.4969, 0.3969], ["O", 0.3376, 0.9365, 0.8041], ["B", 0.2579, 0.6538, 0.9986], ["B", 0.2801, 0.3187, 0.4042], ["O", 0.6073, 0.5037, 0.7572], ["B", 0.8978, 0.8254, 0.6598], ["B", 0.9641, 0.3192, 0.5384], ["O", 0.0319, 0.7563, 0.926], ["O", 0.915, 0.42, 0.542], ["O", 0.6523, 0.1223, 0.0981], ["O", 0.5295, 0.6371, 0.3009], ["Hf", 0.4726, 0.6079, 0.7465], ["O", 0.5704, 0.3231, 0.2288], ["B", 0.4271, 0.5534, 0.0549], ["O", 0.7716, 0.4999, 0.6471], ["B", 0.5333, 0.5418, 0.3615], ["B", 0.3346, 0.5094, 0.4173], ["O", 0.906, 0.7206, 0.3124], ["Hf", 0.0576, 0.1123, 0.881], ["Hf", 0.4346, 0.3193, 0.1392], ["O", 0.983, 0.2624, 0.6362], ["O", 0.9429, 0.926, 0.1648], ["B", 0.6364, 0.848, 0.117], ["O", 0.1597, 0.1826, 0.2615], ["B", 0.696, 0.2173, 0.0491], ["B", 0.712, 0.0285, 0.1062], ["O", 0.2739, 0.7494, 0.5752], ["B", 0.482, 0.2705, 0.8853], ["O", 0.0479, 0.2642, 0.9261], ["B", 0.2563, 0.2205, 0.2271], ["O", 0.1418, 0.5349, 0.6919], ["O", 0.5868, 0.7642, 0.1729], ["O", 0.6439, 0.6571, 0.6571], ["O", 0.7203, 0.6104, 0.9977], ["B", 0.7293, 0.4828, 0.3459], ["O", 0.2962, 0.6124, 0.4407], ["O", 0.08, 0.9546, 0.3064], ["B", 0.6655, 0.1945, 0.8447], ["O", 0.9682, 0.1045, 0.7502], ["O", 0.8109, 0.0239, 0.0511], ["O", 0.9986, 0.274, 0.4422], ["O", 0.0434, 0.0441, 0.5217], ["B", 0.3276, 0.6562, 0.5404], ["O", 0.2088, 0.0787, 0.8326], ["O", 0.6414, 0.8411, 0.0037], ["O", 0.5669, 0.0117, 0.5282], ["B", 0.3312, 0.3986, 0.8126], ["O", 0.3762, 0.5014, 0.818], ["O", 0.54, 0.5474, 0.0326], ["B", 0.0602, 0.5993, 0.6479], ["O", 0.6724, 0.9411, 0.1669], ["O", 0.2598, 0.8779, 0.323], ["O", 0.4378, 0.4852, 0.3818], ["O", 0.9387, 0.8912, 0.5796], ["B", 0.9323, 0.1657, 0.663], ["O", 0.0467, 0.4418, 0.838], ["B", 0.1362, 0.4537, 0.7714], ["B", 0.3063, 0.1339, 0.4702], ["O", 0.3122, 0.2061, 0.1326], ["O", 0.8377, 0.1325, 0.6079], ["O", 0.4115, 0.9392, 0.4287], ["O", 0.7488, 0.3962, 0.2782]]}, "structure_after_r2scan": {"lattice_angstrom": [[11.504, 0.221, 0.235], [0.221, 12.582, 0.299], [0.235, 0.299, 12.049]], "sites_fractional": [["B", 0.9411, 0.7705, 0.8772], ["O", 0.826, 0.7531, 0.6605], ["O", 0.9394, 0.051, 0.0107], ["O", 0.7222, 0.7077, 0.3626], ["B", 0.7414, 0.0591, 0.7034], ["B", 0.7023, 0.5494, 0.6888], ["O", 0.7081, 0.9619, 0.6732], ["B", 0.6467, 0.9284, 0.5891], ["B", 0.0444, 0.386, 0.9264], ["B", 0.8879, 0.4813, 0.586], ["B", 0.1704, 0.8674, 0.2692], ["O", 0.2672, 0.404, 0.4346], ["O", 0.6548, 0.8237, 0.5649], ["O", 0.2419, 0.4188, 0.7927], ["O", 0.7098, 0.0874, 0.8077], ["B", 0.5218, 0.7822, 0.9768], ["B", 0.6143, 0.7217, 0.3208], ["O", 0.4324, 0.6153, 0.5958], ["B", 0.8005, 0.6825, 0.0053], ["B", 0.1656, 0.7747, 0.5701], ["O", 0.4427, 0.7932, 0.7537], ["B", 0.7217, 0.7452, 0.6155], ["O", 0.5921, 0.2431, 0.8041], ["O", 0.1464, 0.7962, 0.1965], ["O", 0.7418, 0.2166, 0.9358], ["O", 0.0509, 0.5945, 0.1234], ["O", 0.9367, 0.0698, 0.2742], ["Hf", 0.9905, 0.7339, 0.165], ["O", 0.5591, 0.6923, 0.9184], ["O", 0.3156, 0.2956, 0.2798], ["O", 0.4587, 0.864, 0.9319], ["O", 0.3545, 0.6451, 0.0295], ["O", 0.1769, 0.5785, 0.966], ["B", 0.0937, 0.5358, 0.0395], ["O", 0.5076, 0.318, 0.967], ["O", 0.0549, 0.4366, 0.023], ["O", 0.9639, 0.5589, 0.5983], ["O", 0.2298, 0.7606, 0.9354], ["O", 0.0737, 0.709, 0.5863], ["B", 0.9856, 0.9778, 0.2426], ["B", 0.4083, 0.8647, 0.8287], ["O", 0.4378, 0.3674, 0.7882], ["O", 0.2535, 0.0417, 0.4019], ["B", 0.471, 0.0091, 0.4867], ["B", 0.8254, 0.6574, 0.332], ["B", 0.7027, 0.3306, 0.1943], ["Hf", 0.0615, 0.1247, 0.3682], ["B", 0.8803, 0.9854, 0.0798], ["B", 0.1324, 0.8229, 0.9276], ["B", 0.0413, 0.9421, 0.5558], ["O", 0.4163, 0.1096, 0.4871], ["O", 0.3563, 0.465, 0.1037], ["O", 0.8331, 0.5511, 0.314], ["O", 0.2451, 0.2181, 0.4509], ["O", 0.7617, 0.2708, 0.1165], ["O", 0.8356, 0.7259, 0.0962], ["B", 0.3132, 0.9429, 0.3891], ["O", 0.1449, 0.8824, 0.5547], ["O", 0.845, 0.7136, 0.9002], ["B", 0.2309, 0.9903, 0.8547], ["B", 0.6057, 0.6102, 0.9918], ["O", 0.9668, 0.8173, 0.7756], ["O", 0.1372, 0.9274, 0.8963], ["O", 0.6455, 0.4884, 0.3744], ["O", 0.3281, 0.9458, 0.8073], ["B", 0.2512, 0.6581, 0.9786], ["B", 0.278, 0.3094, 0.3884], ["O", 0.6285, 0.5298, 0.7748], ["B", 0.9115, 0.8225, 0.6751], ["B", 0.9482, 0.3033, 0.5128], ["O", 0.0231, 0.7818, 0.959], ["O", 0.9119, 0.4077, 0.5084], ["O", 0.6401, 0.1271, 0.0862], ["O", 0.5301, 0.6472, 0.3325], ["Hf", 0.4955, 0.6409, 0.7412], ["O", 0.5844, 0.331, 0.2045], ["B", 0.4108, 0.5499, 0.0586], ["O", 0.7848, 0.4826, 0.646], ["B", 0.5416, 0.5413, 0.3665], ["B", 0.3345, 0.4924, 0.4287], ["O", 0.9239, 0.7139, 0.315], ["Hf", 0.0375, 0.131, 0.8976], ["Hf", 0.4447, 0.3272, 0.1169], ["O", 0.9546, 0.2523, 0.616], ["O", 0.9463, 0.9191, 0.158], ["B", 0.5707, 0.8524, 0.1622], ["O", 0.1643, 0.1766, 0.2392], ["B", 0.7154, 0.205, 0.0462], ["B", 0.6574, 0.0201, 0.1006], ["O", 0.2783, 0.741, 0.5665], ["B", 0.5137, 0.3126, 0.8544], ["O", 0.0331, 0.2793, 0.9286], ["B", 0.2645, 0.2202, 0.2087], ["O", 0.1431, 0.5582, 0.692], ["O", 0.5889, 0.8182, 0.2677], ["O", 0.6687, 0.6488, 0.6315], ["O", 0.7191, 0.6045, 0.0123], ["B", 0.7485, 0.4776, 0.3145], ["O", 0.2854, 0.583, 0.4697], ["O", 0.0861, 0.9466, 0.2974], ["B", 0.6799, 0.1835, 0.8498], ["O", 0.9643, 0.1195, 0.7591], ["O", 0.7646, 0.9698, 0.085], ["O", 0.9843, 0.2541, 0.4195], ["O", 0.0388, 0.0422, 0.5121], ["B", 0.3338, 0.6456, 0.5445], ["O", 0.2041, 0.0948, 0.8604], ["O", 0.5585, 0.7789, 0.0832], ["O", 0.5741, 0.9997, 0.5351], ["B", 0.3546, 0.4465, 0.801], ["O", 0.3824, 0.5486, 0.8194], ["O", 0.5312, 0.5415, 0.0449], ["B", 0.0613, 0.6053, 0.6251], ["O", 0.5662, 0.9596, 0.1345], ["O", 0.274, 0.8699, 0.3224], ["O", 0.4452, 0.4817, 0.3869], ["O", 0.9399, 0.8988, 0.5975], ["B", 0.9115, 0.1635, 0.6674], ["O", 0.0416, 0.4468, 0.8265], ["B", 0.1415, 0.4757, 0.771], ["B", 0.3081, 0.1235, 0.4491], ["O", 0.332, 0.2098, 0.1158], ["O", 0.8104, 0.1214, 0.6344], ["O", 0.4183, 0.9283, 0.4375], ["O", 0.7718, 0.3921, 0.2522]]}, "run_times": ["r²SCAN and HSE06 on the channel's crystal in our DFT code (8 atoms): 26 s on 16 vCPUs (Intel Xeon).", "melt, quench and vibrations of the glass with PET-MAD, 6 runs (125 atoms): 3,006 to 3,530 s each on 4 vCPUs (AMD EPYC, Intel Xeon).", "r²SCAN relaxation of the glass in our DFT code, 6 runs (125 atoms): 363 to 659 s each on 16 vCPUs (AMD EPYC).", "levels of the glass in our DFT code, once with HSE06 and twice with dielectric-dependent PBE0, 6 runs (125 atoms): 236 to 703 s each on 16 vCPUs (AMD EPYC, Intel Xeon).", "melt and quench of the insulator on the channel with PET-MAD, 10 runs (244 atoms): 592 to 1,449 s each on 16 vCPUs (AMD EPYC, Intel Xeon).", "r²SCAN relaxation of the stack in our DFT code, 10 runs (244 atoms): 160 to 281 s each on 16 vCPUs (AMD EPYC, Intel Xeon)."]}